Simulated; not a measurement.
{"material": "amorphous Ca₆₈Zr₂₀B₇Mg₅", "nominal_atomic_percent": {"B": 7.0, "Ca": 68.0, "Mg": 5.0, "Zr": 20.0}, "how_its_cells_were_made": "The learned potential PET-MAD-S 1.6 cooled 6 melts of about 100 atoms (starting temperature 3600 to 4000 K) at 98 to 110 K/ps, with its pressure corrected to DFT's, to 45% of their starting temperature, and then to 300 K in a few ps. VASP, in r²SCAN at one k-point, without spin, then relaxed each glass's atoms and volume at 0 K. So fast a quench leaves more disorder than a real glass has, and the composition may really crystallise or unmix.", "caution": "Some of these results are doubtful; see the notes after them.", "cells": 6, "density": {"method": "The volume that VASP's r²SCAN gave after the learned potential's quench.", "known_error": "Against 31 measured amorphous metals it was 3% high on average, and its root-mean-square error in a change was 9%.", "g_per_cm3": 2.21}, "resistivity": {"method": "Calculated by the Kubo–Greenwood formula, in r²SCAN without spin, by our plane-wave PAW DFT code, at 500 eV on a shifted 3×3×3 mesh. The formula's delta function is broadened to a half-width of 0.1 eV at 1/e of its height. The cells' conductivities are averaged over the axes and then over the cells. The structure is VASP's relaxed one, with no thermal motion, so the temperature enters only by the Fermi function. Spin–orbit coupling, localisation beyond the cell, and a real sample's impurities, voids and surfaces are left out.", "known_error": "It narrowly missed our bar on 93 measured amorphous metals with under 40% of Mn, Fe and Co. It was about 10% low on average, and the root-mean-square error of the logarithm was 26% (32% among films), against 53% for one constant. By a split made afterwards, the 71 that are based on transition metals give 21% against 28%, with 83% of clearly different pairs in the right order, where our bar is 85%. All ten that measure over 300 µΩ cm came out at 0.4 to 0.7 of that. Only one of the 93 held nitrogen, and none was a boride or phosphide of an early transition metal.", "numerical_tests": "In tests on other cells, a 4×4×4 mesh moved seven resistivities by −2 to +7%. In PBEsol, 200 atoms moved three glasses' by about 1%, and raised a better conductor's by 19%. Our own sum on VASP's matrix elements agreed within 3% in three cells, in r²SCAN and PBEsol.", "cautions": ["Some of these results are doubtful; see the notes after them."], "at_300_k_microohm_cm": 117.0, "its_standard_error_over_the_cells": 2.0, "by_cell_microohm_cm": {"1": 115.0, "2": 115.0, "3": 109.0, "4": 117.0, "5": 127.0, "6": 118.0}, "at_other_broadenings_microohm_cm": {"0.05 eV": 115.0, "0.2 eV": 126.0, "0.4 eV": 159.0}, "notes_on_the_results": {"cautions": ["In cells 1, 2 and 4, the program found no broadening at which the conductivity is level at 300 K.", "Among the checked alloys that were calculated at 100 to 200 µΩ cm, one constant did as well as this method (22%), so a small difference from another such alloy may not be real."]}}, "thermal_conductivity": {"method": "The electrons' part is from the same Kubo–Greenwood sums, in r²SCAN without spin, by our plane-wave PAW DFT code. The vibrations' part is by the harmonic theory of Allen and Feldman, in r²SCAN without spin, by our plane-wave PAW DFT code. That relaxed the atoms of cells 1 and 2 again, and found the force constants by perturbation theory, at 500 eV and Γ with the levels smeared by 0.2 eV. They were interpolated to 4×4×4 wavevectors, and the theory's delta function was given a standard deviation of 0.41 to 0.43 meV. The structure is frozen at every temperature. Anharmonicity and the long free paths of sound waves are left out.", "known_error": "It failed our check on 17 totals from laboratories, with a root-mean-square error of the logarithm of 44%, against 42% for a guess from one resistivity for all. Without one paper's three Fe–Sn films, whose values are indirect, those are 27 and 39%. By a split made afterwards, the seven non-magnetic ones, all bulk glasses of Zr or Pd, give 9 and 15%, but are too few to judge by. The electrons' part has the resistivity's error. In five non-magnetic glasses the vibrations' part was 0.4 to 0.8 of what the measured total leaves after the Wiedemann–Franz law. Only room temperature was compared.", "total_at_300_k_w_per_m_k": 6.61, "electrons_part_at_300_k_w_per_m_k": 6.23, "their_lorenz_number_v2_per_k2": 2.42e-08, "vibrations_part_at_300_k_w_per_m_k": 0.38, "total_by_temperature_w_per_m_k": {"100 K": 2.42, "150 K": 3.5, "200 K": 4.55, "250 K": 5.59, "300 K": 6.61, "400 K": 8.64, "500 K": 10.6, "600 K": 12.6}}, "thermopower": {"method": "The same Kubo–Greenwood sums, in r²SCAN without spin, by our plane-wave PAW DFT code.", "known_error": "It isn't converged in the mesh or the broadening, and halving or doubling that flipped its sign in about a third of 270 alloys. In three papers' nine glasses, eight of them based on Ca or Ga, its sign was right, and its root-mean-square error was 4 µV/K, against 6 for guessing zero. It didn't follow their changes with composition.", "at_300_k_microvolt_per_k": 4.7, "its_standard_error_over_the_cells": 1.0, "at_other_broadenings_microvolt_per_k": {"0.05 eV": 5.6, "0.2 eV": 3.1}}, "density_of_states": {"method": "Our sums over the same levels, in r²SCAN without spin, by our plane-wave PAW DFT code, each broadened by exp(−x²/s²) with s = 0.15 eV, and counting both spins.", "known_error": "It wasn't checked against measurements. A measured Sommerfeld coefficient is larger than the bare one, by the electrons' coupling to vibrations and spins.", "at_the_fermi_level_per_ev_and_atom": 1.1, "bare_sommerfeld_coefficient_mj_per_k2_and_mole_of_atoms": 2.5, "by_depth_below_the_fermi_level_per_ev_and_atom": {"0.5 eV": 0.91, "1 eV": 0.79, "1.5 eV": 0.67, "2 eV": 0.54, "2.5 eV": 0.42, "3 eV": 0.33, "3.5 eV": 0.25, "4 eV": 0.19, "4.5 eV": 0.06, "5 eV": 0.04, "5.5 eV": 0.05, "6 eV": 0.01, "6.5 eV": 0.04, "7 eV": 0.03, "7.5 eV": 0.02, "8 eV": 0.0}}, "thermodynamics": {"method": "Our harmonic sums over the modes of cells 1 and 2, in r²SCAN without spin, by our plane-wave PAW DFT code, at constant volume and with no part for electrons or spins.", "known_error": "They weren't checked against measurements. They leave out anharmonicity, expansion, the glass transition and the configurational entropy.", "heat_capacity_j_per_g_k": {"100 K": 0.379, "150 K": 0.441, "200 K": 0.471, "250 K": 0.487, "300 K": 0.497, "400 K": 0.508, "500 K": 0.514, "600 K": 0.517}, "vibrational_entropy_at_300_k_j_per_k_and_mole_of_atoms": 39.3, "zero_point_energy_mev_per_atom": 27.3}, "notes_on_the_results": {"caution": ["Some or all of this alloy's cells have partly unmixed, into domains about as wide as a cell. So the values can depend on the cell's size, and needn't be a uniform glass's."]}, "run_times": ["r²SCAN ground state and Kubo–Greenwood sums in our DFT code, 6 runs (98 to 102 atoms): 652 to 1,698 s each on 16 vCPUs (AMD EPYC, Intel Xeon).", "r²SCAN relaxation, perturbation theory and Allen–Feldman sums in our DFT code, 2 runs (98 to 102 atoms): 4,731 to 5,623 s each on 16 vCPUs (AMD EPYC)."]}